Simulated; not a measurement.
{"pair": "Zn–Lu", "atomic_numbers": [30, 71], "series": ["Short-range repulsion between Zn and another atom", "Short-range repulsion between Lu and another atom"], "about": "The energy of two neutral atoms as they're pushed together, over that of the separate atoms in the same method. It sets how an ion scatters and slows in plasma etching, sputtering and implantation. Each value is that of the lowest electronic state found with the nuclei at rest. A real collision can be too fast to stay in that state, and can eject electrons, and in a solid the neighbours change the last few eV.", "method": "All-electron calculations in PySCF, spin-unrestricted, with scalar relativity (spin-free X2C), Gaussian nuclei, density fitting and no spin–orbit coupling. The basis is Dyall's uncontracted all-electron triple-zeta one, to which we added even-tempered diffuse functions, and d and f functions in its gaps. It has no counterpoise correction. Of the functionals, r²SCAN is the main one, and only ωB97M-V has a term for dispersion.", "search": "At each distance r²SCAN searched the spins and the numbers of filled σ, π, δ and φ orbitals, in the like double-zeta basis, with real orbitals and the symmetry C2v. It moved one electron at a time, tried the neighbouring distances' configurations and orbitals, and tried opposite spins on the two atoms. The other methods ranked up to twelve of its configurations within 2 eV of its lowest, in that basis. Its own lowest few and each of theirs were then run in the triple-zeta basis, where each method gives its lowest. They all start from r²SCAN's orbitals, so they can miss a state that it puts higher or lacks, as where Hartree–Fock would part the two spins further, or slide into another of the same symmetry. No solution's stability was tested, so one may be a saddle point, and too high. For each free atom, up to eight within 2 eV were run in every method. A d-block atom was also run from every high-spin filling of its s and d orbitals, and of their hybrids. Under about 100 eV, Hartree–Fock then made a like search of its own for the pair, and gives the lower of its two results. MP2 and CCSD(T) weren't run on that search's states.", "correlated_methods": "CCSD(T) is unrestricted MP2 in the triple-zeta basis, plus the difference between CCSD(T) and MP2 in the double-zeta one, without its highest empty orbitals. For the pair it's the lowest over the configurations that are lowest in r²SCAN, ωB97M-V or MP2. A run with an amplitude over 0.6 has broken down, and isn't counted, for the pair or for an atom. CCSD(T) also needs the same Hartree–Fock determinant in both bases. So under 100 eV it isn't given where a jump in the difference between their MP2 correlation energies suggests otherwise, as at about 0.2% of points. MP2 and CCSD(T) correlate the outer 35 of the 101 electrons, and are given only at distances where a gap still lies between those and the rest. In MP2 tests of four heavy pairs that freeze shallow shells, that raised the repulsion by up to 4% at 20 to 110 eV, and by up to 16% at a few eV.", "formulas": "ZBL, Kr–C and Molière aren't calculations of this pair. They're the general screened Coulomb formulas that simulators of sputtering and implantation use, with the last two on Firsov's screening length, as in SDTrimSP's manual (Mutzke et al., report IPP 2019-02).", "numerical_checks": "A sample of 89 pairs was searched again, about twice as widely. Atoms with open d shells are the hardest to search, and there is one such atom in 39 of those pairs, and two in 14. Of the sample's 1845 distances, the second search was over 0.05 eV lower at 5 (at worst by 0.08 eV, for Mg–La at 2.2 Å, or 4% of its energy of 2.11 eV), and the first at 4 (at worst by 0.12 eV, for Br–Zr at 2 Å, or 7.1% of its energy of -1.67 eV). At 24 test geometries of 12 pairs, a much finer grid, exact integrals on the same density, and dropping fewer nearly dependent functions each moved r²SCAN's repulsion by at most 0.004 eV, and at most 0.7%.", "lab_check": "This sort of pair hasn't been checked against measurements, which we have only for pairs of noble gases. Pairs of noble gases missed our check against 26 curves of 14 pairs, which were fitted to the scattering of fast beams between 1954 and 1974, and mostly come from one review (Leonas, Sov. Phys. Usp. 15, 266 (1973)). At the middles of those curves, from 0.4 to 78 eV, r²SCAN's closest approach is off by a mean 5.4% (the mark was 5%, the signed mean is +3.7% and the worst 13%), CCSD(T)'s by 5.4% and the ZBL formula's by 9.7%. In its changes between pairs, of a mean 0.61 Å, r²SCAN is off by 21% (the mark was a third), with the right sign in 219 of the 222 over 0.1 Å.", "doubts": ["Some of these results are doubtful; see the notes after them."], "free_atoms_in_r²SCAN": {"Zn": {"spin": 0, "highest_filled_level_eV": -6.22}, "Lu": {"spin": 1, "highest_filled_level_eV": -2.62}}, "energies_eV": [{"distance_Å": 0.35, "r²SCAN": 7566.9, "LDA": 7551.9, "PBE0": 7562.9, "ωB97M-V": 7567.7, "Hartree–Fock": 7563.9, "ZBL": 8357.4, "Kr–C": 7695.8, "Molière": 8663.9}, {"distance_Å": 0.4, "r²SCAN": 5082.8, "LDA": 5072.3, "PBE0": 5079.9, "ωB97M-V": 5083.7, "Hartree–Fock": 5076.9, "ZBL": 5774.3, "Kr–C": 5280.6, "Molière": 6216.0}, {"distance_Å": 0.45, "r²SCAN": 3539.0, "LDA": 3530.8, "PBE0": 3537.3, "ωB97M-V": 3540.7, "Hartree–Fock": 3534.9, "ZBL": 4101.8, "Kr–C": 3720.0, "Molière": 4556.1}, {"distance_Å": 0.5, "r²SCAN": 2533.5, "LDA": 2527.0, "PBE0": 2532.5, "ωB97M-V": 2535.5, "Hartree–Fock": 2531.1, "ZBL": 2980.1, "Kr–C": 2678.4, "Molière": 3392.2}, {"distance_Å": 0.6, "r²SCAN": 1357.8, "LDA": 1353.4, "PBE0": 1357.9, "ωB97M-V": 1360.4, "Hartree–Fock": 1358.3, "ZBL": 1657.7, "Kr–C": 1462.9, "Molière": 1944.2}, {"distance_Å": 0.7, "r²SCAN": 738.7, "LDA": 735.9, "PBE0": 739.3, "ωB97M-V": 741.2, "Hartree–Fock": 739.1, "ZBL": 972.0, "Kr–C": 842.6, "Molière": 1149.3}, {"distance_Å": 0.8, "r²SCAN": 418.2, "LDA": 416.3, "PBE0": 419.1, "ωB97M-V": 420.5, "Hartree–Fock": 419.2, "ZBL": 592.6, "Kr–C": 504.3, "Molière": 694.1}, {"distance_Å": 0.9, "r²SCAN": 248.8, "LDA": 247.4, "PBE0": 249.8, "ωB97M-V": 250.9, "Hartree–Fock": 250.4, "MP2": 247.9, "CCSD(T)": 249.1, "ZBL": 372.7, "Kr–C": 310.5, "Molière": 426.0}, {"distance_Å": 1.0, "r²SCAN": 153.7, "LDA": 152.5, "PBE0": 154.8, "ωB97M-V": 155.6, "Hartree–Fock": 156.0, "MP2": 153.1, "CCSD(T)": 154.4, "ZBL": 240.4, "Kr–C": 195.2, "Molière": 264.8}, {"distance_Å": 1.1, "r²SCAN": 97.13, "LDA": 95.87, "PBE0": 98.16, "ωB97M-V": 98.83, "Hartree–Fock": 99.89, "MP2": 96.55, "CCSD(T)": 97.84, "ZBL": 158.6, "Kr–C": 124.6, "Molière": 166.2}, {"distance_Å": 1.2, "r²SCAN": 62.09, "LDA": 60.89, "PBE0": 63.03, "ωB97M-V": 63.61, "Hartree–Fock": 65.0, "MP2": 61.59, "CCSD(T)": 62.86, "ZBL": 106.8, "Kr–C": 80.5, "Molière": 105.2}, {"distance_Å": 1.3, "r²SCAN": 40.22, "LDA": 39.16, "PBE0": 41.12, "ωB97M-V": 41.62, "Hartree–Fock": 43.12, "MP2": 39.91, "CCSD(T)": 41.06, "ZBL": 73.2, "Kr–C": 52.5, "Molière": 67.07}, {"distance_Å": 1.4, "r²SCAN": 26.48, "LDA": 25.56, "PBE0": 27.33, "ωB97M-V": 27.77, "Hartree–Fock": 29.24, "MP2": 26.38, "CCSD(T)": 27.38, "ZBL": 51.02, "Kr–C": 34.5, "Molière": 43.01}, {"distance_Å": 1.5, "r²SCAN": 17.72, "LDA": 16.93, "PBE0": 18.52, "ωB97M-V": 18.93, "Hartree–Fock": 20.3, "MP2": 17.83, "CCSD(T)": 18.66, "ZBL": 36.1, "Kr–C": 22.8, "Molière": 27.72}, {"distance_Å": 1.6, "r²SCAN": 12.03, "LDA": 11.34, "PBE0": 12.76, "ωB97M-V": 13.16, "Hartree–Fock": 14.41, "MP2": 12.28, "CCSD(T)": 12.97, "ZBL": 25.89, "Kr–C": 15.15, "Molière": 17.95}, {"distance_Å": 1.8, "r²SCAN": 5.666, "LDA": 5.156, "PBE0": 6.256, "ωB97M-V": 6.657, "Hartree–Fock": 7.616, "MP2": 6.063, "CCSD(T)": 6.543, "ZBL": 13.81, "Kr–C": 6.773, "Molière": 7.607}, {"distance_Å": 2.0, "r²SCAN": 2.644, "LDA": 2.233, "PBE0": 3.107, "ωB97M-V": 3.347, "Hartree–Fock": 4.145, "MP2": 3.085, "CCSD(T)": 3.267, "ZBL": 7.655, "Kr–C": 3.068, "Molière": 3.265}, {"distance_Å": 2.2, "r²SCAN": 1.102, "LDA": 0.563, "PBE0": 1.344, "ωB97M-V": 1.44, "Hartree–Fock": 2.315, "MP2": 1.377, "CCSD(T)": 1.357, "ZBL": 4.375, "Kr–C": 1.404, "Molière": 1.415}, {"distance_Å": 2.4, "r²SCAN": 0.187, "LDA": -0.257, "PBE0": 0.344, "ωB97M-V": 0.449, "Hartree–Fock": 1.132, "MP2": 0.415, "CCSD(T)": 0.358, "ZBL": 2.559, "Kr–C": 0.648, "Molière": 0.619}, {"distance_Å": 2.6, "r²SCAN": -0.242, "LDA": -0.609, "PBE0": -0.141, "ωB97M-V": -0.023, "Hartree–Fock": 0.454, "MP2": -0.027, "CCSD(T)": -0.117, "ZBL": 1.522, "Kr–C": 0.301, "Molière": 0.272}, {"distance_Å": 2.8, "r²SCAN": -0.404, "LDA": -0.709, "PBE0": -0.337, "ωB97M-V": -0.21, "Hartree–Fock": 0.118, "MP2": -0.167, "CCSD(T)": -0.295, "ZBL": 0.918, "Kr–C": 0.141, "Molière": 0.121}], "closest_approach": {"about": "The turning point of a head-on collision with that energy in the centre-of-mass frame, by interpolating each method's energies.", "values": [{"energy_eV": 1, "distance_Å": {"r²SCAN": 2.217, "LDA": 2.133, "PBE0": 2.256, "ωB97M-V": 2.272, "Hartree–Fock": 2.431, "MP2": 2.263, "CCSD(T)": 2.257, "ZBL": 2.766, "Kr–C": 2.287, "Molière": 2.284}, "formulas'_errors_in_%_of_r²SCAN's_distance": {"ZBL": 24.7, "Kr–C": 3.2, "Molière": 3.0}, "of_the_methods_but_Hartree–Fock": {"spread_in_%_of_r²SCAN's_distance": 6.3, "against_ZBL": "all stop the atoms closer together"}}, {"energy_eV": 3, "distance_Å": {"r²SCAN": 1.968, "LDA": 1.935, "PBE0": 2.009, "ωB97M-V": 2.029, "Hartree–Fock": 2.113, "MP2": 2.008, "CCSD(T)": 2.022, "ZBL": 2.34, "Kr–C": 2.006, "Molière": 2.02}, "formulas'_errors_in_%_of_r²SCAN's_distance": {"ZBL": 18.9, "Kr–C": 1.9, "Molière": 2.7}, "of_the_methods_but_Hartree–Fock": {"spread_in_%_of_r²SCAN's_distance": 4.8, "against_ZBL": "all stop the atoms closer together"}}, {"energy_eV": 10, "distance_Å": {"r²SCAN": 1.649, "LDA": 1.632, "PBE0": 1.667, "ωB97M-V": 1.679, "Hartree–Fock": 1.713, "MP2": 1.657, "CCSD(T)": 1.675, "ZBL": 1.908, "Kr–C": 1.703, "Molière": 1.736}, "formulas'_errors_in_%_of_r²SCAN's_distance": {"ZBL": 15.7, "Kr–C": 3.3, "Molière": 5.3}, "of_the_methods_but_Hartree–Fock": {"spread_in_%_of_r²SCAN's_distance": 2.9, "against_ZBL": "all stop the atoms closer together"}}, {"energy_eV": 30, "distance_Å": {"r²SCAN": 1.37, "LDA": 1.362, "PBE0": 1.377, "ωB97M-V": 1.381, "Hartree–Fock": 1.393, "MP2": 1.368, "CCSD(T)": 1.377, "ZBL": 1.555, "Kr–C": 1.434, "Molière": 1.482}, "formulas'_errors_in_%_of_r²SCAN's_distance": {"ZBL": 13.5, "Kr–C": 4.7, "Molière": 8.2}, "of_the_methods_but_Hartree–Fock": {"spread_in_%_of_r²SCAN's_distance": 1.4, "against_ZBL": "all stop the atoms closer together"}}, {"energy_eV": 100, "distance_Å": {"r²SCAN": 1.094, "LDA": 1.091, "PBE0": 1.096, "ωB97M-V": 1.097, "Hartree–Fock": 1.1, "MP2": 1.092, "CCSD(T)": 1.095, "ZBL": 1.217, "Kr–C": 1.15, "Molière": 1.211}, "formulas'_errors_in_%_of_r²SCAN's_distance": {"ZBL": 11.3, "Kr–C": 5.2, "Molière": 10.8}, "of_the_methods_but_Hartree–Fock": {"spread_in_%_of_r²SCAN's_distance": 0.6, "against_ZBL": "all stop the atoms closer together"}}, {"energy_eV": 300, "distance_Å": {"r²SCAN": 0.863, "LDA": 0.862, "PBE0": 0.864, "ωB97M-V": 0.864, "Hartree–Fock": 0.864, "ZBL": 0.949, "Kr–C": 0.907, "Molière": 0.974}, "formulas'_errors_in_%_of_r²SCAN's_distance": {"ZBL": 9.9, "Kr–C": 5.1, "Molière": 12.8}, "of_the_methods_but_Hartree–Fock": {"spread_in_%_of_r²SCAN's_distance": 0.3, "against_ZBL": "all stop the atoms closer together"}}, {"energy_eV": 1000, "distance_Å": {"r²SCAN": 0.65, "LDA": 0.649, "PBE0": 0.65, "ωB97M-V": 0.65, "Hartree–Fock": 0.65, "ZBL": 0.694, "Kr–C": 0.668, "Molière": 0.727}, "formulas'_errors_in_%_of_r²SCAN's_distance": {"ZBL": 6.9, "Kr–C": 2.8, "Molière": 11.9}, "of_the_methods_but_Hartree–Fock": {"spread_in_%_of_r²SCAN's_distance": 0.2, "against_ZBL": "all stop the atoms closer together"}}, {"energy_eV": 3000, "distance_Å": {"r²SCAN": 0.4744, "LDA": 0.474, "PBE0": 0.4743, "ωB97M-V": 0.4745, "Hartree–Fock": 0.4742, "ZBL": 0.4989, "Kr–C": 0.4824, "Molière": 0.521}, "formulas'_errors_in_%_of_r²SCAN's_distance": {"ZBL": 5.2, "Kr–C": 1.7, "Molière": 9.9}, "of_the_methods_but_Hartree–Fock": {"spread_in_%_of_r²SCAN's_distance": 0.1, "against_ZBL": "all stop the atoms closer together"}}]}, "momentum_transfer_cross_section": {"about": "The classical scattering integral of 1 − cos θ over the impact area, at that energy in the centre-of-mass frame, by our own quadrature. A calculated curve counts only where it's positive, so the pair's attraction is left out. The nuclear stopping is the energy that the moving atom loses to one at rest, integrated over the impact area, and so is that area times half its loss in a head-on collision. It's for the elements' mean masses, and leaves out electronic stopping.", "values": [{"energy_eV": 100, "area_Å²": {"r²SCAN": 4.3, "LDA": 4.28, "PBE0": 4.32, "ωB97M-V": 4.34, "Hartree–Fock": 4.36, "MP2": 4.28, "CCSD(T)": 4.32, "ZBL": 5.38, "Kr–C": 4.75, "Molière": 5.2}, "formulas'_errors_in_%_of_r²SCAN's_area": {"ZBL": 25.1, "Kr–C": 10.4, "Molière": 20.8}, "nuclear_stopping": {"Zn on Lu": {"energy_in_the_laboratory_eV": 137, "eV_Å²": {"r²SCAN": 234.0, "ZBL": 293.0}}, "Lu on Zn": {"energy_in_the_laboratory_eV": 368, "eV_Å²": {"r²SCAN": 626.0, "ZBL": 784.0}}}}, {"energy_eV": 300, "area_Å²": {"r²SCAN": 2.74, "LDA": 2.73, "PBE0": 2.75, "ωB97M-V": 2.75, "Hartree–Fock": 2.75, "ZBL": 3.34, "Kr–C": 3.04, "Molière": 3.45}, "formulas'_errors_in_%_of_r²SCAN's_area": {"ZBL": 21.9, "Kr–C": 10.9, "Molière": 25.9}, "nuclear_stopping": {"Zn on Lu": {"energy_in_the_laboratory_eV": 412, "eV_Å²": {"r²SCAN": 447.0, "ZBL": 545.0}}, "Lu on Zn": {"energy_in_the_laboratory_eV": 1103, "eV_Å²": {"r²SCAN": 1200.0, "ZBL": 1460.0}}}}, {"energy_eV": 1000, "area_Å²": {"r²SCAN": 1.58, "LDA": 1.58, "PBE0": 1.58, "ωB97M-V": 1.58, "Hartree–Fock": 1.58, "ZBL": 1.85, "Kr–C": 1.71, "Molière": 2.01}, "formulas'_errors_in_%_of_r²SCAN's_area": {"ZBL": 17.1, "Kr–C": 8.2, "Molière": 27.3}, "nuclear_stopping": {"Zn on Lu": {"energy_in_the_laboratory_eV": 1374, "eV_Å²": {"r²SCAN": 860.0, "ZBL": 1010.0}}, "Lu on Zn": {"energy_in_the_laboratory_eV": 3676, "eV_Å²": {"r²SCAN": 2300.0, "ZBL": 2690.0}}}}, {"energy_eV": 3000, "area_Å²": {"r²SCAN": 0.89, "LDA": 0.889, "PBE0": 0.89, "ωB97M-V": 0.89, "Hartree–Fock": 0.889, "ZBL": 0.994, "Kr–C": 0.926, "Molière": 1.1}, "formulas'_errors_in_%_of_r²SCAN's_area": {"ZBL": 11.7, "Kr–C": 4.1, "Molière": 23.3}, "nuclear_stopping": {"Zn on Lu": {"energy_in_the_laboratory_eV": 4121, "eV_Å²": {"r²SCAN": 1450.0, "ZBL": 1620.0}}, "Lu on Zn": {"energy_in_the_laboratory_eV": 11028, "eV_Å²": {"r²SCAN": 3890.0, "ZBL": 4340.0}}}}]}, "electronic_states": {"about": "In r²SCAN. The screening is the energy as a share of the bare nuclei's repulsion. The spin is the excess of electrons with one spin over those with the other, or 2S. Where S² is well over S(S + 1), the determinant mixes several spin states, and its spin needn't be the true ground state's. Other methods' spins are given where their lowest configuration's differs. A dipole is positive if the second atom's end is. The next configuration's energy is over the lowest's, and is given only where one that was run lies within 1 eV. It has to differ in its numbers of σ, π, δ or φ electrons, or of doubly filled orbitals.", "values": [{"distance_Å": 0.35, "screening": 0.0863, "electrons": "35 σ, 42 π, 20 δ, 4 φ", "spin": 3, "S²": 3.76, "highest_filled_level_eV": -5.49, "dipole_D": -1.59, "next_configuration_eV": 0.8, "starts_tried": 14}, {"distance_Å": 0.4, "screening": 0.0663, "electrons": "36 σ, 42 π, 19 δ, 4 φ", "spin": 3, "S²": 3.84, "highest_filled_level_eV": -6.63, "dipole_D": 2.15, "spin_in_other_methods": {"LDA": 1, "PBE0": 1, "ωB97M-V": 1}, "next_configuration_eV": 0.12, "starts_tried": 18}, {"distance_Å": 0.45, "screening": 0.0519, "electrons": "36 σ, 42 π, 19 δ, 4 φ", "spin": 3, "S²": 3.77, "highest_filled_level_eV": -6.68, "dipole_D": 2.18, "spin_in_other_methods": {"LDA": 1}, "next_configuration_eV": 0.5, "starts_tried": 20}, {"distance_Å": 0.5, "screening": 0.0413, "electrons": "36 σ, 42 π, 19 δ, 4 φ", "spin": 3, "S²": 3.76, "highest_filled_level_eV": -5.33, "dipole_D": 1.55, "next_configuration_eV": 0.94, "starts_tried": 22}, {"distance_Å": 0.6, "screening": 0.0266, "electrons": "37 σ, 42 π, 18 δ, 4 φ", "spin": 5, "S²": 8.75, "highest_filled_level_eV": -4.81, "dipole_D": 3.05, "starts_tried": 21}, {"distance_Å": 0.7, "screening": 0.0169, "electrons": "37 σ, 42 π, 18 δ, 4 φ", "spin": 5, "S²": 8.75, "highest_filled_level_eV": -3.78, "dipole_D": 3.64, "next_configuration_eV": 0.63, "starts_tried": 22}, {"distance_Å": 0.8, "screening": 0.0109, "electrons": "38 σ, 42 π, 17 δ, 4 φ", "spin": 3, "S²": 3.76, "highest_filled_level_eV": -4.36, "dipole_D": 4.42, "next_configuration_eV": 0.95, "starts_tried": 18}, {"distance_Å": 0.9, "screening": 0.0073, "electrons": "38 σ, 42 π, 17 δ, 4 φ", "spin": 3, "S²": 3.76, "highest_filled_level_eV": -3.75, "dipole_D": 4.49, "next_configuration_eV": 0.66, "starts_tried": 22}, {"distance_Å": 1.0, "screening": 0.00501, "electrons": "38 σ, 42 π, 17 δ, 4 φ", "spin": 3, "S²": 3.77, "highest_filled_level_eV": -3.34, "dipole_D": 4.74, "next_configuration_eV": 0.31, "starts_tried": 20}, {"distance_Å": 1.1, "screening": 0.00348, "electrons": "38 σ, 42 π, 17 δ, 4 φ", "spin": 3, "S²": 3.77, "highest_filled_level_eV": -3.06, "dipole_D": 5.0, "next_configuration_eV": 0.07, "starts_tried": 20}, {"distance_Å": 1.2, "screening": 0.00243, "electrons": "39 σ, 42 π, 16 δ, 4 φ", "spin": 3, "S²": 3.76, "highest_filled_level_eV": -3.88, "dipole_D": 2.53, "next_configuration_eV": 0.18, "starts_tried": 20}, {"distance_Å": 1.3, "screening": 0.0017, "electrons": "39 σ, 42 π, 16 δ, 4 φ", "spin": 3, "S²": 3.76, "highest_filled_level_eV": -3.91, "dipole_D": 2.62, "next_configuration_eV": 0.33, "starts_tried": 20}, {"distance_Å": 1.4, "screening": 0.00121, "electrons": "39 σ, 42 π, 16 δ, 4 φ", "spin": 3, "S²": 3.76, "highest_filled_level_eV": -3.93, "dipole_D": 2.66, "next_configuration_eV": 0.48, "starts_tried": 20}, {"distance_Å": 1.5, "screening": 0.000867, "electrons": "39 σ, 42 π, 16 δ, 4 φ", "spin": 3, "S²": 3.76, "highest_filled_level_eV": -3.95, "dipole_D": 2.68, "next_configuration_eV": 0.63, "starts_tried": 20}, {"distance_Å": 1.6, "screening": 0.000628, "electrons": "39 σ, 42 π, 16 δ, 4 φ", "spin": 3, "S²": 3.76, "highest_filled_level_eV": -3.96, "dipole_D": 2.68, "next_configuration_eV": 0.79, "starts_tried": 20}, {"distance_Å": 1.8, "screening": 0.000333, "electrons": "39 σ, 42 π, 16 δ, 4 φ", "spin": 3, "S²": 3.76, "highest_filled_level_eV": -4.0, "dipole_D": 2.68, "next_configuration_eV": 0.68, "starts_tried": 19}, {"distance_Å": 2.0, "screening": 0.000172, "electrons": "39 σ, 42 π, 16 δ, 4 φ", "spin": 3, "S²": 3.76, "highest_filled_level_eV": -3.68, "dipole_D": 2.72, "spin_in_other_methods": {"LDA": 1, "ωB97M-V": 1, "Hartree–Fock": 1, "CCSD(T)": 1}, "next_configuration_eV": 0.24, "starts_tried": 21}, {"distance_Å": 2.2, "screening": 7.9e-05, "electrons": "40 σ, 41 π, 16 δ, 4 φ", "spin": 1, "S²": 1.0, "highest_filled_level_eV": -3.92, "dipole_D": 0.45, "next_configuration_eV": 0.11, "starts_tried": 18}, {"distance_Å": 2.4, "screening": 1.47e-05, "electrons": "40 σ, 41 π, 16 δ, 4 φ", "spin": 1, "S²": 0.96, "highest_filled_level_eV": -3.69, "dipole_D": 0.59, "next_configuration_eV": 0.41, "starts_tried": 14}, {"distance_Å": 2.6, "screening": -2.05e-05, "electrons": "40 σ, 41 π, 16 δ, 4 φ", "spin": 1, "S²": 0.93, "highest_filled_level_eV": -3.5, "dipole_D": 0.74, "next_configuration_eV": 0.45, "starts_tried": 15}, {"distance_Å": 2.8, "screening": -3.69e-05, "electrons": "40 σ, 41 π, 16 δ, 4 φ", "spin": 1, "S²": 0.92, "highest_filled_level_eV": -3.34, "dipole_D": 0.86, "next_configuration_eV": 0.3, "starts_tried": 18}]}, "convergence_with_the_basis": [{"distance_Å": 0.5, "r²SCAN_eV": {"double_zeta": 2570.8, "triple_zeta": 2533.5, "quadruple_zeta": 2528.0}, "triple_over_quadruple_in_%": 0.2}, {"distance_Å": 0.9, "r²SCAN_eV": {"double_zeta": 252.6, "triple_zeta": 248.8, "quadruple_zeta": 248.3}, "triple_over_quadruple_in_%": 0.2}, {"distance_Å": 1.4, "r²SCAN_eV": {"double_zeta": 26.57, "triple_zeta": 26.48, "quadruple_zeta": 26.38}, "triple_over_quadruple_in_%": 0.4}, {"distance_Å": 2.0, "r²SCAN_eV": {"double_zeta": 2.655, "triple_zeta": 2.644, "quadruple_zeta": 2.64}, "triple_over_quadruple_in_%": 0.1}], "against_VASP": {"about": "How close VASP's PAW files can come. These are other runs than those above: r²SCAN without spin and with Fermi smearing of 0.3 eV, for the pair and its atoms, so that both codes treat spin and occupations alike. The values are free energies. VASP had its PBE-made files, a cubic box of 11 Å and the stated cutoff. Its error is against PySCF with all electrons, and includes those of its frozen cores, its overlapping spheres, its cutoff and its box, and that of PySCF's basis. The box's reached 3.5% in tests with Cs, at 3 eV. VASP's error is given as a percentage only where the all-electron repulsion is over 3 eV. A null is a run that didn't converge or finish, as VASP's may not where its spheres overlap far.", "values": [{"distance_Å": 1.0, "all_electrons_eV": 153.9, "VASP_eV": {"Zn and Lu_3 at 400 eV": 149.2, "Zn and Lu at 400 eV": 255.7, "Zn_sv_GW and Lu at 900 eV": 353.5}, "error_in_%": {"Zn and Lu_3 at 400 eV": -3.0, "Zn and Lu at 400 eV": 66.2, "Zn_sv_GW and Lu at 900 eV": 129.8}}, {"distance_Å": 1.1, "all_electrons_eV": 97.04, "VASP_eV": {"Zn and Lu_3 at 400 eV": 95.38, "Zn and Lu at 400 eV": 153.8, "Zn_sv_GW and Lu at 900 eV": 206.8}, "error_in_%": {"Zn and Lu_3 at 400 eV": -1.7, "Zn and Lu at 400 eV": 58.5, "Zn_sv_GW and Lu at 900 eV": 113.1}}, {"distance_Å": 1.2, "all_electrons_eV": 62.07, "VASP_eV": {"Zn and Lu_3 at 400 eV": 60.9, "Zn and Lu at 400 eV": 93.68, "Zn_sv_GW and Lu at 900 eV": 119.5}, "error_in_%": {"Zn and Lu_3 at 400 eV": -1.9, "Zn and Lu at 400 eV": 50.9, "Zn_sv_GW and Lu at 900 eV": 92.5}}, {"distance_Å": 1.3, "all_electrons_eV": 40.29, "VASP_eV": {"Zn and Lu_3 at 400 eV": 39.07, "Zn and Lu at 400 eV": 57.43, "Zn_sv_GW and Lu at 900 eV": 68.48}, "error_in_%": {"Zn and Lu_3 at 400 eV": -3.0, "Zn and Lu at 400 eV": 42.5, "Zn_sv_GW and Lu at 900 eV": 70.0}}, {"distance_Å": 1.4, "all_electrons_eV": 26.61, "VASP_eV": {"Zn and Lu_3 at 400 eV": 25.45, "Zn and Lu at 400 eV": 35.36, "Zn_sv_GW and Lu at 900 eV": 39.38}, "error_in_%": {"Zn and Lu_3 at 400 eV": -4.3, "Zn and Lu at 400 eV": 32.9, "Zn_sv_GW and Lu at 900 eV": 48.0}}, {"distance_Å": 1.5, "all_electrons_eV": 17.91, "VASP_eV": {"Zn and Lu_3 at 400 eV": 17.03, "Zn and Lu at 400 eV": 22.12, "Zn_sv_GW and Lu at 900 eV": 23.25}, "error_in_%": {"Zn and Lu_3 at 400 eV": -4.9, "Zn and Lu at 400 eV": 23.5, "Zn_sv_GW and Lu at 900 eV": 29.8}}, {"distance_Å": 1.6, "all_electrons_eV": 12.26, "VASP_eV": {"Zn and Lu_3 at 400 eV": 11.73, "Zn and Lu at 400 eV": 14.21, "Zn_sv_GW and Lu at 900 eV": 14.39}, "error_in_%": {"Zn and Lu_3 at 400 eV": -4.3, "Zn and Lu at 400 eV": 16.0, "Zn_sv_GW and Lu at 900 eV": 17.4}}, {"distance_Å": 1.8, "all_electrons_eV": 5.893, "VASP_eV": {"Zn and Lu_3 at 400 eV": 5.8, "Zn and Lu at 400 eV": 6.363, "Zn_sv_GW and Lu at 900 eV": 6.277}, "error_in_%": {"Zn and Lu_3 at 400 eV": -1.6, "Zn and Lu at 400 eV": 8.0, "Zn_sv_GW and Lu at 900 eV": 6.5}}, {"distance_Å": 2.0, "all_electrons_eV": 2.743, "VASP_eV": {"Zn and Lu_3 at 400 eV": 2.673, "Zn and Lu at 400 eV": 2.898, "Zn_sv_GW and Lu at 900 eV": 2.851}}, {"distance_Å": 2.2, "all_electrons_eV": 1.079, "VASP_eV": {"Zn and Lu_3 at 400 eV": 1.015, "Zn and Lu at 400 eV": 1.149, "Zn_sv_GW and Lu at 900 eV": 1.13}}, {"distance_Å": 2.4, "all_electrons_eV": 0.205, "VASP_eV": {"Zn and Lu_3 at 400 eV": 0.17, "Zn and Lu at 400 eV": 0.242, "Zn_sv_GW and Lu at 900 eV": 0.241}}]}, "notes_on_the_results": {"doubts": ["At 2 Å a coupled-cluster amplitude is over 0.25, so one determinant describes the pair poorly, and MP2 and CCSD(T) are less sure there."]}, "run_times": ["a free atom's levels in PySCF, in r²SCAN and then Hartree–Fock, to choose its frozen core, 2 runs (1 atoms): 3 to 18 s each on 16 vCPUs (AMD EPYC).", "all-electron runs of a free atom in PySCF: a search of its configurations in r²SCAN, and then LDA, PBE0, ωB97M-V, Hartree–Fock, MP2 and CCSD(T), 2 runs (1 atoms): 11 to 147 s each on 16 vCPUs (AMD EPYC).", "all-electron runs of the pair at each distance in PySCF: a search of its configurations in r²SCAN, and then LDA, PBE0, ωB97M-V, Hartree–Fock, MP2 and CCSD(T) (2 atoms): 14,116 s on 32 vCPUs (Intel Xeon).", "a search of the pair's configurations, in all-electron Hartree–Fock in PySCF (2 atoms): 4,468 s on 32 vCPUs (Intel Xeon).", "all-electron runs of a free atom in PySCF, from each high-spin filling of its s and d orbitals: r²SCAN, LDA, PBE0, ωB97M-V, Hartree–Fock, MP2 and CCSD(T) (1 atoms): 289 s on 16 vCPUs (Intel Xeon).", "all-electron r²SCAN single points without spin in PySCF, of the pair and its atoms (2 atoms): 233 s on 16 vCPUs (AMD EPYC)."]}